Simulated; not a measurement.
{"formula": "PtBi2Te", "space_group": "Pnma", "property": "optical response and colour of a metal", "method": {"name": "r²SCAN+rVV10", "program": "dft", "known_error": "In our tests on 21 metals, its reflectance near 633 nm missed the measured one by 4 percentage points in the median, but by 19 to 28 in copper, TiN and AuAl₂, and in an earlier test by 38 in VN."}, "notes": ["The spectrum is that of independent particles, without local fields or spin–orbit coupling. The free electrons' damping isn't calculated, but taken as 0.1 eV. The transitions between bands are smeared by 0.1 eV, and their lifetimes, which would smooth peaks and dips, are left out.", "A reflectance is a flat surface's at normal incidence, and the colour is that of its mirror reflection in daylight. They and ε are means over polarisations. The film is free-standing and has that mean ε, and the sunlight is AM1.5G. The sphere is far smaller than the wavelength, and a value for a range is a mean over photon energy.", "The lowest plasmon is taken as the first energy at which ε₁ rises through zero with an ε₂ under 2, or under 5 if that zero is sharp. The strongest peak of energy loss can lie far higher. Over 8 eV ε₁ often grazes zero, so the plasmon can be many eV wide, and another zero could have counted. Its energy hasn't been tested against measurement."], "structure": {"cell": {"a": 6.691, "b": 7.686, "c": 8.294}, "sites": [["Pt", "4c", 0.1803, 0.25, 0.0739], ["Bi", "8d", 0.1408, 0.5292, 0.8319], ["Te", "4c", 0.048, 0.25, 0.5583]], "relaxed_in": "r²SCAN+rVV10", "starting_structure": "a calculated one from the Alexandria database"}, "values": {"unscreened_plasma_energy_of_free_electrons_eV": 3.09, "least_unscreened_plasma_energy_over_polarisations_eV": 2.77, "polarisation_of_plasmon_and_onset": "along c", "lowest_plasmon_eV": 16.35, "interband_onset_eV": null, "reflectance_percent": {"450 nm": 59, "550 nm": 63, "633 nm": 64, "650 nm": 64}, "permittivity_at_633_nm": {"ε1": -5.4, "ε2": 32}, "interband_ε2": {"0.5 eV": 73, "0.75 eV": 57, "1 eV": 50, "1.25 eV": 46, "1.5 eV": 39, "2 eV": 31, "3 eV": 17, "5 eV": 7.1}, "plasmonic_quality_−ε1/ε2_at_633_nm": 0.17, "colour_CIELAB": {"L*": 83, "a*": 1, "b*": 3, "C*": 3}, "sunlight_absorbed_by_an_opaque_piece_percent": 37, "daylight_through_a_10_nm_film_percent": 17, "width_of_hyperbolic_range_eV": 0.0, "absorption_of_a_small_sphere_in_water_um2_per_um3": {"400 to 700 nm": 11, "700 to 1350 nm": 3.3}, "mean_interband_ε2_from_800_to_2500_nm": 51}, "ground_state": {"method": "r²SCAN+rVV10", "program": "dft", "energy_above_hull_meV_per_atom": 130, "magnetic_order": "none"}, "notes_on_the_results": {"notes": ["The free electrons' plasma energy is 3.09 eV (2.8 along a, 3.0 along b and 3.5 along c). The plasmon is given for light polarised along c, where the crystal conducts best. That polarisation's ε₁ first rises through zero at 0.58 eV, but with an ε₂ of 91 that is too damped to count as a plasmon. The lowest zero that is sharp, or has little loss, is the plasmon at 16.35 eV.", "For light polarised along c, the ε₂ of the transitions between bands is already over 1 at 0.3 eV, the lowest energy that is looked at, so no onset is given. A clear window, in which it stays under 1 just above the plasmon, is looked for only where the plasmon lies under 5 eV.", "At 633 nm, by axis, ε is 6.1 + 29i along a, −6.6 + 34i along b and −16 + 32i along c. Depending on the polarisation, it reflects 57% along a, 65% along b and 71% along c, a contrast of 14 points.", "The absorption of a small sphere of it in water has no strong, clear peak between 0.5 and 5 eV, but rises to 72 μm² per μm³ by 5 eV. The sphere's plasmon needs ε₁ near −3.5 and a small ε₂.", "From 1.16 eV to 3.36 eV, ε₁ is negative for one polarisation and positive for another, and that is the widest of several such stretches. But to count as hyperbolic it has to be larger in size than ε₂ in both, and no such range is 0.05 eV wide. Within that stretch it comes nearest at 1.81 eV, where ε is 12 + 29i along a, −5.6 + 33i along b and −16 + 39i along c."]}, "run_times": {"this_property": ["r²SCAN+rVV10 single point with independent-particle optics (16 atoms, 160 k-points, 80-point k-mesh for the optics, 266 bands, k·p interpolation between the k-points): 41 s on 16 vCPUs (AMD EPYC)."]}}